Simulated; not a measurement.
{"material": "Nb3Si", "space_group": "I-4 (82)", "method": "Plane-wave PAW DFT in our DFT code, on a perfect, fully ordered crystal, which may really be disordered, or stable only at another pressure or temperature. The main method, r²SCAN, relaxed it at 0 K within its space group, and searched its primitive cell for a lower electronic or magnetic state. Its Fermi surface is in r²SCAN, PBEsol, LAK (the meta-GGA of Lebeda, Aschebrock and Kümmel), HSE06 and r²SCAN with spin–orbit coupling, all from that structure and any moments, with no further search. Spin–orbit coupling is left out unless it's named. The interpolated bands were cut into sheets at a row of energies, for a thermal mean at 295 K, and Chambers's formula was summed over the electrons' semiclassical orbits on them, without magnetic breakdown. Except in any section on phonons, the scattering isn't calculated. Every state is assumed to have either the same mean free path λ or the same relaxation time, whose size then cancels from the weak-field Hall coefficient. In r²SCAN, PBEsol, LAK and r²SCAN with spin–orbit coupling the sheets are the program's coarser ones, since the run with the usual ones failed. The Hall tensors for assumed scattering in r²SCAN, PBEsol, LAK, HSE06 and r²SCAN with spin–orbit coupling, at 295 K, and any bands' parts of them, come instead from further runs, in which our own code summed the weak-field limit of Chambers's formula over the sheets' triangles, with no orbits. Those sheets were cut at the usual accuracy. In r²SCAN, LAK and r²SCAN with spin–orbit coupling that sum took a denser row of energies, since its terms change sharply with energy.", "definitions": "The Hall tensor R is that of E = (R B) × J, and is negative for electrons. Its mean is a third of its trace. The Hall density is 1/|eR|, from that mean, and counts the carriers only for a single round pocket. ρλ is the resistivity times an equal path, and its mean is that of the mean conductivity. The Hall mobility is the size of the mean R over the mean resistivity, so in an anisotropic metal it mixes directions. It's left out where the anisotropy is extreme, or puts it above the mobility for every choice of axes. The ballistic conductance is per area of the named plane. x lies along a, y in the plane of a and b, and z at right angles to both.", "tests": "Our tests, as shares of a Hall tensor's largest component (or of 0.5e-10 m³/C, if that is more), for assumed scattering: in the main method, finer meshes and sheets moved about 4,000 metals' tensors at 0 K by a median 0.3%, about one in 100 by over 10%, and the worst by 56%. Our own sum over the triangles stands in for the orbits where the usual sheets failed, where ρλ differs over tenfold between directions, or where the tensors at 0 and 295 K lie very far apart. In PBEsol, VASP with BoltzTraP2 repeated 131 cells of up to 8 atoms within a median 2.5% for equal paths and 5% for equal times, though a tenth were over about 20% off, and the worst 73%. The finer settings moved the mean transverse magnetoresistance at 100 T nm by a median 0.3% of itself and up to 20%, where it's over 0.001%. HSE06's k-mesh is twice as coarse as the others', and neither it nor the phonons' meshes were tested.", "lab_check": "Our Hall coefficients missed their lab check, which was fixed beforehand for equal paths. In 15 nonmagnetic compounds at room temperature, two of them silicides and none an aluminide, the main method's differed from the measured ones by a median 59%, with one sign wrong, and 5 of 14 elements' signs were wrong too. For equal times the compounds' differed by 57%, with no sign wrong. With the phonons' own scattering they differed by 39%, with no sign wrong, in the 14 that gave a value. Most of the measurements are of films or were read off figures, and three doubtful ones were left out. Other studies of three of our worst misses, which we looked for only afterwards, differ from those used by up to tenfold and lie nearer to ours, so these figures may overstate our errors up to twofold.", "series": ["The Nb–Si system: Hall coefficients"], "doubts": ["Some of these results are doubtful; see the notes after them."], "with_the_phonons'_scattering": "Its phonons weren't calculated, so its stability is unchecked too.", "Hall_coefficient_at_295_K_for_assumed_scattering_1e-10_m3_C": {"r²SCAN": {"equal_mean_free_paths": {"field along a": -0.524, "field along c": -1.65, "mean": -0.899}, "equal_relaxation_times": {"field along a": -2.82, "field along c": 5.31, "mean": -0.107}}, "PBEsol": {"equal_mean_free_paths": {"field along a": -2.12, "field along c": -3.01, "mean": -2.41}, "equal_relaxation_times": {"field along a": -2.11, "field along c": 2.77, "mean": -0.484}}, "LAK": {"equal_mean_free_paths": {"field along a": -0.726, "field along c": -0.578, "mean": -0.677}, "equal_relaxation_times": {"field along a": -4.61, "field along c": 6.62, "mean": -0.866}}, "HSE06": {"equal_mean_free_paths": {"field along a": -5.16, "field along c": 1.22, "mean": -3.03}, "equal_relaxation_times": {"field along a": -15.4, "field along c": 10.9, "mean": -6.64}}, "r²SCAN with spin–orbit coupling": {"equal_mean_free_paths": {"field along a": -0.374, "field along c": -1.15, "mean": -0.632}, "equal_relaxation_times": {"field along a": -2.32, "field along c": 6.19, "mean": 0.517}}}, "its_mean_for_equal_paths": {"sign": "All 5 methods with a value have it negative, though they share that assumption.", "range_across_methods_1e-10_m3_C": 2.4, "as_percent_of_their_mean_size": 160.0, "equal_times_give_the_opposite_sign_in": ["r²SCAN with spin–orbit coupling"]}, "from_that_mean": {"r²SCAN": {"sign": "as of electrons", "Hall_density_1e22_per_cm3": 6.94, "Hall_density_per_atom": 1.18, "Hall_mobility_for_each_nm_of_path_cm2_V_s": 0.261}, "PBEsol": {"sign": "as of electrons", "Hall_density_1e22_per_cm3": 2.59, "Hall_density_per_atom": 0.441, "Hall_mobility_for_each_nm_of_path_cm2_V_s": 0.753}, "LAK": {"sign": "as of electrons", "Hall_density_1e22_per_cm3": 9.22, "Hall_density_per_atom": 1.57, "Hall_mobility_for_each_nm_of_path_cm2_V_s": 0.191}, "HSE06": {"sign": "as of electrons", "Hall_density_1e22_per_cm3": 2.06, "Hall_density_per_atom": 0.351, "Hall_mobility_for_each_nm_of_path_cm2_V_s": 0.757}}, "by_band_in_r²SCAN_for_equal_paths": {"about": "The bands near the Fermi level, upwards in energy, but for those with next to no part. Two that a screw axis sticks together on a face of the zone count as one.", "bands": [{"percent_of_the_conductivity": 0.0, "part_of_the_mean_Hall_coefficient_1e-10_m3_C": 0.005}, {"percent_of_the_conductivity": 0.3, "part_of_the_mean_Hall_coefficient_1e-10_m3_C": 0.182}, {"percent_of_the_conductivity": 52.1, "part_of_the_mean_Hall_coefficient_1e-10_m3_C": 12.0}, {"percent_of_the_conductivity": 45.7, "part_of_the_mean_Hall_coefficient_1e-10_m3_C": -11.8}, {"percent_of_the_conductivity": 1.9, "part_of_the_mean_Hall_coefficient_1e-10_m3_C": -1.34}]}, "magnetoresistance": {"about": "The rise of the resistivity in a field, in % and to no finer than 0.001, for equal paths. It depends only on the field times the path. A mean is over fields and currents along x, y and z. These values have no lab check.", "transverse_mean": {"r²SCAN": {"100 T nm": 4.1, "1000 T nm": 85.0}, "PBEsol": {"100 T nm": 4.0, "1000 T nm": 84.0}, "LAK": {"100 T nm": 4.1, "1000 T nm": 90.0}, "HSE06": {"100 T nm": 4.5, "1000 T nm": 100.0}, "r²SCAN with spin–orbit coupling": {"100 T nm": 4.1, "1000 T nm": 86.0}}, "longitudinal_mean": {"r²SCAN": {"100 T nm": 1.6, "1000 T nm": 26.0}, "PBEsol": {"100 T nm": 1.6, "1000 T nm": 26.0}, "LAK": {"100 T nm": 1.6, "1000 T nm": 28.0}, "HSE06": {"100 T nm": 1.5, "1000 T nm": 24.0}, "r²SCAN with spin–orbit coupling": {"100 T nm": 1.6, "1000 T nm": 26.0}}, "in_r²SCAN_at_100_T_nm": {"field along x": {"current along x": 1.4, "current along y": 3.0, "current along z": 5.3}, "field along y": {"current along x": 3.0, "current along y": 1.4, "current along z": 5.3}, "field along z": {"current along x": 3.9, "current along y": 3.9, "current along z": 1.9}}}, "Fermi_surface": {"r²SCAN": {"rho_lambda_1e-16_ohm_m2": {"along a": 30.6, "along c": 46.3, "mean": 34.5}, "mean_speed_1e5_m_s": 1.75, "ballistic_conductance_1e15_S_m2": {"(001)": 0.175, "(100)": 0.234, "(110)": 0.232, "(101)": 0.193, "(111)": 0.201}}, "PBEsol": {"rho_lambda_1e-16_ohm_m2": {"along a": 29.8, "along c": 37.6, "mean": 32.0}, "mean_speed_1e5_m_s": 1.66, "ballistic_conductance_1e15_S_m2": {"(001)": 0.203, "(100)": 0.242, "(110)": 0.242, "(101)": 0.219, "(111)": 0.224}}, "LAK": {"rho_lambda_1e-16_ohm_m2": {"along a": 30.5, "along c": 52.7, "mean": 35.5}, "mean_speed_1e5_m_s": 1.75, "ballistic_conductance_1e15_S_m2": {"(001)": 0.161, "(100)": 0.232, "(110)": 0.229, "(101)": 0.181, "(111)": 0.19}}, "HSE06": {"rho_lambda_1e-16_ohm_m2": {"along a": 33.9, "along c": 63.1, "mean": 40.1}, "mean_speed_1e5_m_s": 2.09, "ballistic_conductance_1e15_S_m2": {"(001)": 0.137, "(100)": 0.207, "(110)": 0.205, "(101)": 0.156, "(111)": 0.167}}, "r²SCAN with spin–orbit coupling": {"rho_lambda_1e-16_ohm_m2": {"along a": 30.8, "along c": 45.5, "mean": 34.5}, "mean_speed_1e5_m_s": 1.72, "ballistic_conductance_1e15_S_m2": {"(001)": 0.177, "(100)": 0.233, "(110)": 0.23, "(101)": 0.194, "(111)": 0.201}}}, "at_0_K": {"Hall_coefficient_1e-10_m3_C": {"r²SCAN": {"equal_mean_free_paths": {"field along a": 4.46, "field along c": -6.09, "mean": 0.942}, "equal_relaxation_times": {"field along a": -1.52, "field along c": 7.69, "mean": 1.55}}, "HSE06": {"equal_mean_free_paths": {"field along a": -9.36, "field along c": -15.3, "mean": -11.3}, "equal_relaxation_times": {"field along a": -22.1, "field along c": 5.6, "mean": -12.8}}}, "largest_change_of_a_component_with_finer_meshes_and_sheets_in_r²SCAN": {"equal_mean_free_paths": {"1e-10_m3_C": 0.004, "percent_of_the_largest_component": 0.1}, "equal_relaxation_times": {"1e-10_m3_C": 0.041, "percent_of_the_largest_component": 0.5}}}, "copper_calculated_likewise": {"Hall_coefficient_at_295_K_1e-10_m3_C": {"with_the_phonons'_scattering": {"r²SCAN": -0.399, "PBEsol": -0.389, "RPBE": -0.477}, "equal_mean_free_paths": {"r²SCAN": -0.357, "PBEsol": -0.358, "LAK": -0.35, "HSE06": -0.375}, "equal_relaxation_times": {"r²SCAN": -0.452, "PBEsol": -0.453, "LAK": -0.444, "HSE06": -0.472}}, "transverse_magnetoresistance_at_100_T_nm_percent": {"r²SCAN": 0.027, "PBEsol": 0.027, "LAK": 0.027, "HSE06": 0.028}}, "structure_in_r²SCAN": {"conventional_cell": {"lengths_A": [10.2923, 10.2923, 5.1468], "angles_deg": [90.0, 90.0, 90.0]}, "primitive_vectors_A": [[-5.1461, 5.1461, 2.5734], [5.1461, -5.1461, 2.5734], [5.1461, 5.1461, -2.5734]], "fractional_sites": [["Nb", 0.3786, 0.2501, 0.1573], ["Nb", 0.0928, 0.2213, 0.8427], ["Nb", 0.7499, 0.9072, 0.1285], ["Nb", 0.7787, 0.6214, 0.8715], ["Nb", 0.6091, 0.0945, 0.6792], ["Nb", 0.4153, 0.93, 0.3208], ["Nb", 0.9055, 0.5847, 0.5146], ["Nb", 0.07, 0.3909, 0.4854], ["Nb", 0.2131, 0.6888, 0.909], ["Nb", 0.7798, 0.3041, 0.091], ["Nb", 0.3112, 0.2202, 0.5243], ["Nb", 0.6959, 0.7869, 0.4757], ["Si", 0.9407, 0.7587, 0.2351], ["Si", 0.5236, 0.7055, 0.7649], ["Si", 0.2413, 0.4764, 0.1819], ["Si", 0.2945, 0.0593, 0.8181]]}, "notes_on_the_results": {"doubts": ["In HSE06 the program warned of a possible lower state, with a gap or unpaired spins, though true metals can get that warning too. None was searched for.", "For a field along at least one axis, the Hall coefficient's sign depends on the scattering.", "In r²SCAN its bands' parts of the mean Hall coefficient for equal paths nearly cancel, so unequal scattering could change even its sign.", "In PBEsol and HSE06 the Hall tensor's terms change sharply with energy, which our row of energies may not resolve, so at 295 K it may be 10% off or more."]}, "run_times": ["relaxation of the crystal in our DFT code, with no result as it ran out of memory: 1,723 s on 32 vCPUs (Intel Xeon).", "r²SCAN relaxation of the crystal, with a search for lower electronic states, in our DFT code (16 atoms): 195 s on one H100.", "r²SCAN Fermi sheets at 295 K, with their orbits in a magnetic field, in our DFT code, in which at least one calculation stopped for want of memory: 416 s on 16 vCPUs (Intel Xeon).", "r²SCAN Fermi sheets at 295 K, with their orbits in a magnetic field, in our DFT code (16 atoms): 229 s on 16 vCPUs (Intel Xeon).", "r²SCAN Fermi sheets at 0 K, with their orbits in a magnetic field, in our DFT code, 2 runs (16 atoms): 108 to 319 s each on 16 vCPUs (Intel Xeon).", "PBEsol Fermi sheets at 295 K, with their orbits in a magnetic field, in our DFT code, in which at least one calculation stopped for want of memory: 137 s on 16 vCPUs (AMD EPYC).", "PBEsol Fermi sheets at 295 K, with their orbits in a magnetic field, in our DFT code (16 atoms): 303 s on 16 vCPUs (Intel Xeon).", "LAK Fermi sheets at 295 K, with their orbits in a magnetic field, in our DFT code, in which at least one calculation stopped for want of memory: 264 s on 16 vCPUs (Intel Xeon).", "LAK Fermi sheets at 295 K, with their orbits in a magnetic field, in our DFT code (16 atoms): 247 s on 16 vCPUs (Intel Xeon).", "HSE06 Fermi sheets at 295 K, with their orbits in a magnetic field, in our DFT code (16 atoms): 1,429 s on 16 vCPUs (Intel Xeon).", "HSE06 Fermi sheets at 0 K, with their orbits in a magnetic field, in our DFT code (16 atoms): 363 s on 16 vCPUs (AMD EPYC 9R45).", "r²SCAN with spin–orbit coupling Fermi sheets at 295 K, with their orbits in a magnetic field, in our DFT code, in which at least one calculation stopped for want of memory: 527 s on 16 vCPUs (AMD EPYC).", "r²SCAN with spin–orbit coupling Fermi sheets at 295 K, with their orbits in a magnetic field, in our DFT code (16 atoms): 427 s on 16 vCPUs (AMD EPYC).", "r²SCAN Fermi sheets at 295 K, for the sum over their triangles, in our DFT code, 2 runs (16 atoms): 741 to 848 s each on 16 vCPUs (AMD EPYC, Intel Xeon).", "PBEsol Fermi sheets at 295 K, for the sum over their triangles, in our DFT code (16 atoms): 439 s on 16 vCPUs (AMD EPYC).", "LAK Fermi sheets at 295 K, for the sum over their triangles, in our DFT code, 2 runs (16 atoms): 611 to 1,138 s each on 16 vCPUs (AMD EPYC).", "HSE06 Fermi sheets at 295 K, for the sum over their triangles, in our DFT code (16 atoms): 1,247 s on 16 vCPUs (AMD EPYC).", "r²SCAN with spin–orbit coupling Fermi sheets at 295 K, for the sum over their triangles, in our DFT code, in which at least one calculation stopped for want of memory, 2 runs: 342 to 446 s each on 16 vCPUs (Intel Xeon).", "r²SCAN with spin–orbit coupling Fermi sheets at 295 K, for the sum over their triangles, in our DFT code, in which at least one calculation stopped for want of memory, 2 runs: 415 to 467 s each on 32 vCPUs (Intel Xeon).", "r²SCAN with spin–orbit coupling Fermi sheets at 295 K, for the sum over their triangles, in our DFT code, 2 runs (16 atoms): 1,556 to 3,582 s each on 32 vCPUs (AMD EPYC)."]}